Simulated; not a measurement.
{"formula": "BaIrIn4", "space_group": "Pmma", "property": "electric field gradients and quadrupole couplings", "method": {"name": "r²SCAN", "program": "dft", "known_error": "These runs use's own PAW data, which differ from the ground state's."}, "notes": ["The gradients are for atoms at rest. Vzz is the tensor's principal value of largest size. A coupling is the size of eQVzz/h, for the isotope's tabulated quadrupole moment Q (Stone, IAEA, INDC(NDS)-0833, 2021). A site's number counts its element's sites in the structure's order.", "Spin–orbit coupling is left out, which can move the gradients at and beside Ir and In. In our tests it moved some heavy elements' by next to nothing, and Bi's in Bi₂Se₃ by over half."], "caution": "Some of these results are doubtful; see the notes after them.", "values": {"sites": {"Ba": {"Vzz_1e21_V_per_m2": -7.32, "asymmetry": 0.64, "isotope": "137Ba", "quadrupole_coupling_size_MHz": 41.8, "highest_NQR_line_MHz": 22.3}, "Ir": {"Vzz_1e21_V_per_m2": -2.03, "asymmetry": 0.86, "Vzz_axis": "along a", "isotope": "191Ir", "quadrupole_coupling_size_MHz": 40.0, "highest_NQR_line_MHz": 22.3}, "In1": {"Vzz_1e21_V_per_m2": -30.6, "asymmetry": 0.15, "isotope": "115In", "quadrupole_coupling_size_MHz": 570, "highest_NQR_line_MHz": 94.9}, "In2": {"Vzz_1e21_V_per_m2": 6.75, "asymmetry": 0.12, "isotope": "115In", "quadrupole_coupling_size_MHz": 126, "highest_NQR_line_MHz": 21.0}, "In3": {"Vzz_1e21_V_per_m2": 11.9, "asymmetry": 0.48, "isotope": "115In", "quadrupole_coupling_size_MHz": 223, "highest_NQR_line_MHz": 36.4}}}, "structure": {"cell": {"a": 8.701, "b": 4.41, "c": 8.017}, "sites": [["Ba", "2e", 0.25, 0, 0.3947], ["Ir", "2e", 0.25, 0, 0.819], ["In", "2a", 0, 0, 0], ["In", "2f", 0.25, 0.5, 0.056], ["In", "4j", 0.0696, 0.5, 0.7045]], "relaxed_in": "r²SCAN", "starting_structure": "a measured one from the Crystallography Open Database"}, "ground_state": {"method": "r²SCAN", "program": "dft", "energy_above_hull_meV_per_atom": 2, "magnetic_order": "none"}, "notes_on_the_results": {"notes": ["At Ir, a coarser mesh of k-points changes the gradient by 14%.", "By Löwdin's projections in the DFT code, Ir's d orbitals hold 8.20 electrons, and dxy + dx²−y² − (dxz + dyz)/2 − dz² is +0.06, with z along the axis of Vzz. These counts move charge from anions to cations, so they compare only between sites with like neighbours, and to about 0.03 electron. A positive imbalance makes Vzz more positive, but uneven p orbitals, which aren't counted, often outweigh it.", "The gradient at Ir is less sure than the known error says.", "At Ba, In1, In2 and In3, a coarser mesh of k-points may change the gradient by up to a quarter, or by 0.04 × 10²¹ V/m² where it is small.", "Where the asymmetry is near 1, Vzz's sign and axis say little."]}, "run_times": {"this_property": ["r²SCAN single point with electric field gradients (12 atoms, 648 k-points): 1.9 min on 4 vCPUs (Intel Xeon).", "r²SCAN single point with electric field gradients on a coarser k-mesh as a check (12 atoms, 300 k-points): 28 s on 4 vCPUs (Intel Xeon).", "r²SCAN single point (12 atoms, 300 k-points): 13 s on 16 vCPUs (AMD EPYC).", "Together these used 13 vCPU-minutes."]}}